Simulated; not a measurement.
{"formula": "KCu2VSe4", "space_group": "Ama2", "property": "orbital make-up of the electronic states", "method": {"name": "r²SCAN, with Löwdin's projections of the states", "program": "our DFT code", "known_error": "In our tests on 61 crystals, our DFT code and VASP agreed within 0.05 eV on a centre and 1 point on a share nine times in ten, but another choice of orbitals often changes a share by 10 to 60% of itself, and typically moves a centre by 0.1 eV, or by 0.3 for an early metal's d and 0.7 for a metal's p."}, "notes": ["Our DFT code projects the states on free atoms' orbitals, made orthogonal by Löwdin's method, and our own script averages over energy, so counts and shares are approximate.", "A shell's centre is the mean energy of the middle 80% of its filled states, over all its element's atoms, and its marks are the means around their 10% and 90% points. Its count includes its share of the bonds, so a formally empty shell has one too.", "Energies are from the valence-band top, and states are counted down to −12 eV, or −17 for K 3p, V 3d and Se 4p. A shell may have gaps between its marks, so its centre is a mean and needn't be a level. Weight in a distant band can pull a mark far out, and the centre too.", "The shares of the highest filled and the lowest empty state are means over any states that are degenerate with them. Those within 0.3 eV can differ, since a flatter band nearby can outweigh that state.", "The rest of the states lies in shells that aren't named, such as most elements' outer s, or in no orbital, as between the atoms. Most metals' empty p shells aren't projected on, so their neighbours' counts and shares take in part of that weight.", "These states are calculated without spin–orbit coupling, which would split Se 4p.", "The remaining notes are on the crystal's structure and ground state.", "r²SCAN puts Cu's and Ag's filled d levels too high, so such a compound's gap is typically 0.6 to 1.1 eV too narrow, and can close."], "structure": {"cell": {"a": 7.625, "b": 18.706, "c": 5.566}, "sites": [["K", "4b", 0.25, 0.1846, 0], ["Cu", "4a", 0, 0, 0.2528], ["Cu", "4b", 0.25, 0.3921, 0.2358], ["V", "4b", 0.25, 0.3921, 0.7364], ["Se", "4b", 0.25, 0.2918, 0.5017], ["Se", "4b", 0.25, 0.4951, 0.4926], ["Se", "8c", -0.0007, 0.1092, 0.4746]], "relaxed_in": "r²SCAN", "starting_structure": "a measured one from the Crystallography Open Database"}, "values": {"filled_shells": {"K 3p": {"electrons_per_atom": 6.0, "centre_eV": -14.28, "lower_mark_eV": -14.3, "upper_mark_eV": -14.2}, "Cu 3d": {"electrons_per_atom": 9.7, "centre_eV": -2.48, "lower_mark_eV": -3.9, "upper_mark_eV": -1.1}, "V 3d": {"electrons_per_atom": 3.9, "centre_eV": -2.57, "lower_mark_eV": -5.6, "upper_mark_eV": -1.1}, "Se 4p": {"electrons_per_atom": 4.7, "centre_eV": -3.02, "lower_mark_eV": -4.9, "upper_mark_eV": -0.7}}, "shares_within_0.3_eV_of_the_valence_band_top_percent": {"Se 4p": 63, "Cu 3d": 31, "V 3d": 4, "the rest": 2}, "shares_within_0.3_eV_of_the_conduction_band_bottom_percent": {"V 3d": 68, "Se 4p": 21, "Cu 3d": 6, "the rest": 5}, "shares_of_the_highest_filled_state_percent": {"Se 4p": 68, "Cu 3d": 29, "V 3d": 2, "the rest": 2}, "shares_of_the_lowest_empty_state_percent": {"V 3d": 74, "Se 4p": 17, "Cu 3d": 6, "the rest": 3}}, "ground_state": {"method": "r²SCAN", "program": "our DFT code", "energy_above_hull_meV_per_atom": 0, "magnetic_order": "none"}, "notes_on_the_results": {"notes": ["The highest energy at which K 3p holds most of the states is −14.23 eV, and the next band begins 0.10 eV above that."]}, "run_times": {"this_property": ["Our DFT code, r²SCAN single point with density of states (16 atoms, 100 k-points, 968-point k-mesh for the density of states): 94 s on 16 vCPUs (AMD EPYC)."]}}